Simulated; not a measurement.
{"case": "S in place of Si at the interface of PtSi(110) on Si(111)", "method": "The results below are calculated by density functional theory, and not measured. Each follows the name of its functional. The learned potential PET-MAD relaxed 298 starting structures. From its lowest, undistorted sites and displacements of the best, r²SCAN in our DFT code (PAW, 500 eV, Gaussian smearing of 0.1 eV) relaxed 38 to 0.02 eV/Å on a shifted 3×2 k-mesh, and gave the listed sites' values on 6×4. The slab has a dipole correction. Its two ends are held, at the distance that PET-MAD's relaxation or else the clean cell gave, unless r²SCAN's stress across it was over 0.3 GPa and so reset that. HSE06, also in our DFT code, ran on the whole cell at r²SCAN's structures. Its value is its difference from r²SCAN on 3×2, added to r²SCAN's. Taking that on 2×1 instead moves the energies and shifts that are given by up to 0.04 eV. For 5 of HSE06's sites our DFT code warned that a state with a gap or unpaired electrons might lie lower, which wasn't pursued. Band edges are the bulk crystal's in the same functional, placed in the cell by the potential at its atoms. For the lower density, only each region's lowest site, and any undistorted rival of a distorted one, were relaxed again by r²SCAN in a wider cell, with spin where they had it and values on 3×3. The meshes leave a change of under about 0.03 eV between the densities unresolved. A site has spin only where a moment is given. Nothing has spin–orbit coupling.", "check_against_measurements": "This method failed its check against measurements: r²SCAN missed 14 segregation and partition energies at silicides and germanides by 0.46 eV (root mean square), against 0.28 eV for guessing zero, though nearly all of those rest on one study each and about half weren't at equilibrium. Its shifts at the lowest site missed 22 measured changes in the effective barrier, mostly at unknown densities of dopant, by 0.26 eV, against 0.29 eV for guessing no change, and had the right sign for only 11 of the 15 that were 0.1 eV or more. No measurement tested the segregation energy from the semiconductor's interior, which site is lowest, the barriers themselves, or any value in HSE06 or at the lower density.", "numerical_checks": "In 24 cases at contacts, r²SCAN single points in VASP came within 0.08 eV of our DFT code's for one segregation energy each and any shift, and a finer k-mesh moved those by up to 0.04 eV. A longer search found no lower site for that energy but for a form of Se in Si that only a dense sheet can take. A slab thinner by a fifth moved four dopants' energies at one contact by up to 0.07 eV from the semiconductor's interior and 0.13 eV from the metal's.", "limits": "This is one ordered interface at 0 K, with one dopant atom in each cell. It has no steps, dislocations, vacancies, clusters or second phases, which can dominate a real sample, and nothing tests whether so much of the dopant would dissolve.", "interface": "Calculated figures here are r²SCAN's, unless another method is named. PtSi (MnP type, space group Pnma, with a = 5.61, b = 3.61 and c = 5.95 Å before straining) is laid with its (110) face on Si(111), and its [0 0 1] direction along the semiconductor's [1 0 −1]. The semiconductor has r²SCAN's own lattice, and the contact is strained to fit it, by −2.9% along that direction and −0.1% across it. That leaves it under a mean compression of 2.8 GPa, which a relaxed film lacks. That stress raises a dopant's energy inside the contact by about 0.09 eV for each 5 Å³ that it adds, and does the opposite for one that shrinks the crystal. This orientation was picked because it fits a small cell, and needn't be the one in which a real film grows. Inside the contact, atoms have relaxed 0.09 Å (root mean square) off the strained crystal's sites. The Si ends in a plane of 6 Si. The next plane has 6 Si, and the one over it 5 Pt. At the interface, 3 Si and 1 Pt lie off the contact's own sites, and are counted with it. The bonds from the semiconductor to the contact, up to 1.2 times the sum of the covalent radii, are 6 Si–Si of 2.29 to 2.46 Å. The contact lacks 1 Pt, whose site 3.7 Å over the boundary is empty. The slab has 29 Å of the semiconductor under 16 Å of the contact. The contact's far face is held on the strained crystal's sites, and is bare. Hydrogen closes every bond of the semiconductor's far face. The learned potential PET-MAD searched over where each crystal ends and how the two lie, with single atoms of Pt and Si added or removed, and r²SCAN relaxed 10 of its lowest structures. The lowest of those was taken. Short anneals with that potential then found no lower arrangement of the same atoms, and in r²SCAN another is only 0.17 eV higher. The search may have missed a lower structure, and kept only abrupt ones, so any mixing or further reaction of the two crystals is left out. The structure wasn't compared with a measured one.", "definitions": "The segregation energy is that of the cell with S on the lowest site found at the interface, less that with it on the lowest found in one side's interior, both in place of Si. It is negative where the dopant prefers the interface, which reaches from about 4.6 Å under the boundary to 3.6 Å over it. The boundary is the height at which Si, below, meets PtSi. The energies in sites count from that lowest site at the interface. Every cell is neutral and has one dopant, so in an interior too the dopants form a sheet. Its carriers can pass to the other side, 1 to 2 nm away, so that reference isn't a bulk crystal's at a set Fermi level. The shift is the doped cell's barrier for electrons less the clean cell's, from the electrostatic potential at the deep atoms of each side, so that it includes any band bending in the first 1 to 2 nm. The barrier for holes changes by as much the other way. A barrier lies between the Fermi level and a band edge of bulk Si, and is negative where the Fermi level is in that band. S was also tried in place of Pt or as an interstitial, with DFT only where the potential put that near the lowest. Sites that replace different atoms are compared at the chemical potentials that the crystals Si and PtSi set.", "warnings": ["Some of these results are doubtful; see the notes after them."], "dopant_density_in_1e14_per_cm2": 1.3, "segregation_energy_eV": {"from the interior of Si": {"r2SCAN": -2.13, "HSE06": -2.22}, "from the interior of PtSi": {"r2SCAN": -2.48, "HSE06": -2.7}}, "electron_barrier_shift_eV": {"r2SCAN": -0.08, "HSE06": -0.08}, "lowest_site_at_the_interface": {"relaxed_in": "r2SCAN", "place": "the first atomic layer of PtSi", "sort": "in place of Si", "height_over_the_boundary_A": 0.7, "neighbours": "3 Si at 2.22 to 2.42 Å", "replaces_atom": 126, "moved_off_that_site_A": 0.8}, "partition_energy_eV": {"inside PtSi less inside Si": {"r2SCAN": 0.35, "HSE06": 0.48}}, "barriers_eV": {"r2SCAN": {"clean": {"for electrons": 0.39, "for holes": 0.38}, "doped": {"for electrons": 0.31, "for holes": 0.46}}, "HSE06": {"clean": {"for electrons": 0.56, "for holes": 0.59}, "doped": {"for electrons": 0.48, "for holes": 0.67}}}, "at_a_lower_density_in_r2SCAN": {"dopant_density_in_1e14_per_cm2": 0.65, "segregation_energy_eV": {"from the interior of Si": -2.05, "from the interior of PtSi": -2.47}, "electron_barrier_shift_eV": -0.06, "neighbours_at_the_interface": "3 Si at 2.23 to 2.47 Å"}, "over_all_sorts_of_site_in_r2SCAN": {"lowest_sort": {"at the interface": "as an interstitial", "inside Si": "in place of Si", "inside PtSi": "in place of Pt"}, "segregation_energy_eV": {"from the interior of Si": -2.44, "from the interior of PtSi": -2.78}, "electron_barrier_shift_eV": -0.06}, "sites": [{"relaxed_in": "r2SCAN", "place": "the interior of Si", "sort": "as an interstitial", "height_over_the_boundary_A": -15.7, "neighbours": "2 Si at 2.10 Å", "counts_as_the_interface": false, "energy_eV": {"r2SCAN": 2.2}}, {"relaxed_in": "r2SCAN", "place": "the interior of Si", "sort": "in place of Si", "height_over_the_boundary_A": -13.7, "neighbours": "4 Si at 2.44 to 2.51 Å", "replaces_atom": 64, "counts_as_the_interface": false, "energy_eV": {"r2SCAN": 2.13, "HSE06": 2.22}, "raises_the_upper_ends_levels_against_the_lowers_by_eV": {"r2SCAN": 0.41}}, {"relaxed_in": "r2SCAN", "place": "the sixth atomic layer of Si", "sort": "in place of Si", "height_over_the_boundary_A": -8.2, "neighbours": "4 Si at 2.40 to 2.53 Å", "replaces_atom": 78, "counts_as_the_interface": false, "energy_eV": {"r2SCAN": 2.09}, "raises_the_upper_ends_levels_against_the_lowers_by_eV": {"r2SCAN": 0.4}}, {"relaxed_in": "r2SCAN", "place": "the third atomic layer of Si", "sort": "in place of Si", "height_over_the_boundary_A": -4.5, "neighbours": "3 Si at 2.32 to 2.34 Å", "replaces_atom": 92, "largest_move_of_another_atom_A": 1.0, "counts_as_the_interface": true, "energy_eV": {"r2SCAN": 1.92, "HSE06": 1.97}, "electron_barrier_shift_eV": {"r2SCAN": -0.38, "HSE06": -0.53}}, {"relaxed_in": "r2SCAN", "place": "the second atomic layer of Si", "sort": "in place of Si", "height_over_the_boundary_A": -2.2, "neighbours": "3 Si at 2.23 to 2.37 Å", "replaces_atom": 121, "largest_move_of_another_atom_A": 0.9, "counts_as_the_interface": true, "energy_eV": {"r2SCAN": 0.77}, "electron_barrier_shift_eV": {"r2SCAN": -0.36}}, {"relaxed_in": "r2SCAN", "place": "the first atomic layer of Si", "sort": "in place of Si", "height_over_the_boundary_A": -1.4, "neighbours": "3 Si at 2.29 to 2.33 Å", "replaces_atom": 125, "moved_off_that_site_A": 0.5, "counts_as_the_interface": true, "energy_eV": {"r2SCAN": 0.9}, "electron_barrier_shift_eV": {"r2SCAN": -0.37}}, {"relaxed_in": "r2SCAN", "place": "the interface", "sort": "as an interstitial", "height_over_the_boundary_A": 0.6, "neighbours": "2 Si at 2.15 to 2.17 Å and 1 Pt at 2.48 Å", "largest_move_of_another_atom_A": 0.6, "counts_as_the_interface": true, "energy_eV": {"r2SCAN": -0.32, "HSE06": -0.44}, "electron_barrier_shift_eV": {"r2SCAN": -0.06, "HSE06": -0.06}}, {"relaxed_in": "r2SCAN", "place": "the first atomic layer of PtSi", "sort": "in place of Si", "height_over_the_boundary_A": 0.7, "neighbours": "1 Si at 2.13 Å and 2 Pt at 2.52 to 2.57 Å", "replaces_atom": 123, "moved_off_that_site_A": 1.2, "counts_as_the_interface": true, "energy_eV": {"r2SCAN": 0.79}, "electron_barrier_shift_eV": {"r2SCAN": -0.07}}, {"relaxed_in": "r2SCAN", "place": "the first atomic layer of PtSi", "sort": "in place of Si", "height_over_the_boundary_A": 0.7, "neighbours": "3 Si at 2.22 to 2.42 Å", "replaces_atom": 126, "moved_off_that_site_A": 0.8, "counts_as_the_interface": true, "energy_eV": {"r2SCAN": 0.0, "HSE06": 0.0}, "electron_barrier_shift_eV": {"r2SCAN": -0.08, "HSE06": -0.08}}, {"relaxed_in": "r2SCAN", "place": "the first atomic layer of PtSi", "sort": "in place of Si", "height_over_the_boundary_A": 0.9, "neighbours": "1 Si at 2.15 Å and 2 Pt at 2.56 to 2.88 Å", "replaces_atom": 117, "moved_off_that_site_A": 0.8, "counts_as_the_interface": true, "energy_eV": {"r2SCAN": 0.52}, "electron_barrier_shift_eV": {"r2SCAN": 0.04}}, {"relaxed_in": "r2SCAN", "place": "the interior of PtSi", "sort": "in place of Si", "height_over_the_boundary_A": 7.3, "neighbours": "5 Pt at 2.44 to 2.68 Å", "replaces_atom": 145, "counts_as_the_interface": false, "energy_eV": {"r2SCAN": 2.53}}, {"relaxed_in": "r2SCAN", "place": "the interior of PtSi", "sort": "in place of Si", "height_over_the_boundary_A": 7.4, "neighbours": "6 Pt at 2.48 to 2.92 Å and 1 Si at 2.88 Å", "replaces_atom": 160, "counts_as_the_interface": false, "energy_eV": {"r2SCAN": 2.48, "HSE06": 2.7}}, {"relaxed_in": "r2SCAN", "place": "the interior of PtSi", "sort": "in place of Pt", "height_over_the_boundary_A": 8.3, "neighbours": "3 Si at 2.19 to 2.39 Å and 1 Pt at 2.51 Å", "replaces_atom": 164, "moved_off_that_site_A": 0.6, "counts_as_the_interface": false, "energy_eV": {"r2SCAN": 2.47}}], "change_in_an_electrons_potential_energy": {"about": "In r²SCAN, with the dopant on that lowest site: the median over the other atoms in slices of 4 Å, against the deep atoms of Si.", "height_over_the_boundary_A": [-30, -27, -23, -18, -14, -10, -6, -2, 2, 6, 10, 14, 16], "eV": [0.0, 0.0, 0.0, 0.0, 0.0, 0.0, 0.01, 0.01, 0.11, 0.11, 0.08, 0.08, 0.08]}, "structures": {"about": "Cartesian positions in Å, both relaxed in r²SCAN. The doped one has the lowest site at the interface, and began from PET-MAD's relaxed structure. Atoms count from 1.", "cell": [[0.0, 6.6678, 0.0], [-11.5489, 0.0, 0.0], [0.0, 0.0, 61.2814]], "boundary_z": 38.18, "held_atoms": [1, 2, 8, 9, 15, 16, 22, 23, 29, 30, 36, 37, 43, 44, 45, 46, 47, 48, 179, 180, 181, 182, 183, 184, 185, 203, 204, 205, 206, 207, 208, 209], "clean": ["Si -3.852 2.207 7.995", "Si -1.927 3.318 8.755", "Si -1.927 3.312 11.110", "Si -0.002 4.423 11.896", "Si -0.003 4.419 14.253", "Si -9.627 5.529 15.039", "Si -9.627 5.525 17.397", "Si -5.777 5.540 7.995", "Si -3.852 6.652 8.755", "Si -3.852 6.646 11.109", "Si -1.927 1.089 11.896", "Si -1.927 1.085 14.253", "Si -0.003 2.195 15.039", "Si -0.003 2.191 17.397", "Si -0.002 2.207 7.995", "Si -9.627 3.318 8.755", "Si -9.627 3.312 11.110", "Si -7.702 4.423 11.896", "Si -7.702 4.419 14.253", "Si -5.777 5.529 15.039", "Si -5.777 5.525 17.396", "Si -1.927 5.540 7.995", "Si -0.002 6.652 8.755", "Si -0.002 6.646 11.110", "Si -9.627 1.089 11.896", "Si -9.627 1.085 14.253", "Si -7.702 2.195 15.039", "Si -7.702 2.191 17.397", "Si -7.702 2.207 7.995", "Si -5.777 3.318 8.755", "Si -5.777 3.312 11.109", "Si -3.852 4.423 11.896", "Si -3.852 4.419 14.253", "Si -1.927 5.529 15.039", "Si -1.928 5.524 17.397", "Si -9.627 5.540 7.995", "Si -7.702 6.652 8.755", "Si -7.702 6.646 11.109", "Si -5.777 1.089 11.896", "Si -5.777 1.085 14.253", "Si -3.852 2.195 15.040", "Si -3.852 2.191 17.397", "H -3.852 2.207 6.500", "H -5.777 5.540 6.500", "H -0.002 2.207 6.500", "H -1.927 5.540 6.500", "H -7.702 2.207 6.500", "H -9.627 5.540 6.500", "Si -7.702 6.635 18.183", "Si -7.702 6.631 20.540", "Si -5.777 1.074 21.326", "Si -5.777 1.070 23.684", "Si -3.851 2.179 24.472", "Si -3.851 2.175 26.831", "Si -1.925 3.284 27.621", "Si -1.924 3.279 29.981", "Si 0.004 4.394 30.771", "Si -11.539 4.393 33.133", "Si -9.615 5.519 33.952", "Si -9.627 3.301 18.183", "Si -9.627 3.297 20.540", "Si -7.703 4.408 21.327", "Si -7.704 4.404 23.685", "Si -5.777 5.514 24.467", "Si -5.777 5.509 26.823", "Si -3.851 6.616 27.610", "Si -3.850 6.608 29.966", "Si -1.942 1.057 30.776", "Si -1.953 1.049 33.141", "Si 0.000 2.147 33.860", "Si -3.852 6.635 18.182", "Si -3.853 6.630 20.540", "Si -1.928 1.072 21.326", "Si -1.929 1.067 23.684", "Si -0.005 2.177 24.469", "Si -0.006 2.171 26.826", "Si -9.632 3.282 27.608", "Si -9.634 3.276 29.962", "Si -7.717 4.388 30.742", "Si -7.726 4.386 33.095", "Si -5.800 5.490 33.830", "Si -5.777 3.302 18.183", "Si -5.777 3.298 20.541", "Si -3.852 4.407 21.327", "Si -3.851 4.403 23.685", "Si -1.926 5.512 24.473", "Si -1.924 5.507 26.831", "Si -0.005 6.621 27.628", "Si -0.005 6.619 29.991", "Si -9.616 1.056 30.761", "Si -9.601 1.056 33.121", "Si -7.660 2.169 33.891", "Si -0.003 6.635 18.183", "Si -0.003 6.630 20.540", "Si -9.628 1.073 21.326", "Si -9.628 1.068 23.683", "Si -7.704 2.179 24.467", "Si -7.705 2.174 26.823", "Si -5.781 3.285 27.606", "Si -5.785 3.281 29.960", "Si -3.858 4.380 30.748", "Si -3.864 4.368 33.101", "Si -1.943 5.473 33.883", "Si -1.927 3.301 18.183", "Si -1.927 3.296 20.541", "Si -0.003 4.407 21.327", "Si -0.002 4.402 23.685", "Si -9.629 5.514 24.474", "Si -9.629 5.510 26.834", "Si -7.700 6.620 27.612", "Si -7.696 6.616 29.969", "Si -5.766 1.061 30.747", "Si -5.752 1.060 33.101", "Si -3.867 2.178 33.982", "Si -9.608 5.521 36.344", "Si -7.639 -0.007 37.115", "Si -6.951 -0.052 39.418", "Si -0.013 2.095 36.195", "Si -9.594 3.217 36.851", "Si -9.608 3.187 39.135", "Si -5.817 5.487 36.163", "Si -3.903 6.565 36.942", "Si -4.335 6.084 39.184", "Si -7.605 2.176 36.253", "Si -5.792 3.370 37.217", "Si -5.982 4.201 39.527", "Si -1.959 5.430 36.228", "Si -0.075 6.554 37.040", "Si -0.489 6.509 39.362", "Si -3.883 2.185 36.387", "Si -1.878 3.214 37.075", "Si -1.465 3.092 39.383", "Pt -2.300 5.265 40.411", "Pt -11.103 1.701 40.481", "Pt -11.180 4.496 40.274", "Pt -1.723 0.755 42.190", "Si -10.027 6.392 41.382", "Si -0.925 4.777 42.452", "Si -3.075 2.366 40.935", "Pt -2.536 3.163 43.430", "Pt -11.073 6.275 43.600", "Pt -10.482 2.125 44.845", "Pt -1.793 5.397 45.136", "Si -9.821 4.526 44.544", "Si -1.192 2.918 45.481", "Si -3.062 0.546 44.104", "Si -0.095 2.467 42.759", "Pt -8.281 4.800 40.372", "Pt -5.227 1.336 40.470", "Pt -4.718 3.984 41.656", "Pt -7.609 0.552 41.910", "Si -3.901 6.458 41.647", "Si -6.941 4.788 42.402", "Si -8.968 2.427 41.285", "Pt -8.206 3.086 43.467", "Pt -5.358 6.225 43.523", "Pt -4.724 2.067 44.913", "Pt -7.555 5.384 45.150", "Si -4.067 4.538 44.557", "Si -6.956 2.919 45.561", "Si -8.841 0.473 44.016", "Si -5.951 2.148 42.805", "Pt -2.478 1.158 46.547", "Pt -11.125 4.328 46.629", "Pt -10.481 0.140 48.031", "Pt -1.800 3.454 48.199", "Si -9.838 2.607 47.628", "Si -1.174 0.973 48.625", "Si -3.079 5.241 47.151", "Si -0.178 0.328 45.985", "Pt -2.472 5.855 49.625", "Pt -11.104 2.452 49.676", "Pt -10.495 4.821 51.179", "Pt -1.780 1.503 51.172", "Si -9.821 0.681 50.695", "Si -1.231 5.729 51.818", "Si -3.085 3.313 50.243", "Si -0.193 5.005 49.117", "Pt -2.461 3.920 52.719", "Pt -11.122 0.528 52.673", "Pt -10.461 2.881 54.221", "Pt -1.799 6.273 54.267", "Si -9.849 5.413 53.706", "Si -1.187 3.741 54.781", "Si -3.072 1.388 53.234", "Si -0.204 3.002 52.306", "Pt -8.269 1.156 46.547", "Pt -5.337 4.373 46.639", "Pt -4.711 0.131 48.035", "Pt -7.574 3.476 48.182", "Si -4.054 2.616 47.614", "Si -6.973 0.978 48.618", "Si -8.885 5.240 47.133", "Si -5.983 0.302 45.994", "Pt -8.251 5.853 49.632", "Pt -5.331 2.438 49.654", "Pt -4.718 4.812 51.173", "Pt -7.555 1.508 51.166", "Si -4.046 0.677 50.688", "Si -7.005 5.729 51.817", "Si -8.861 3.320 50.239", "Si -5.976 5.006 49.134", "Pt -8.235 3.920 52.719", "Pt -5.348 0.528 52.673", "Pt -4.686 2.881 54.221", "Pt -7.574 6.273 54.267", "Si -4.074 5.413 53.706", "Si -6.962 3.741 54.781", "Si -8.847 1.388 53.234", "Si -5.978 3.001 52.304"], "doped": ["Si -3.852 2.207 7.843", "Si -1.927 3.318 8.603", "Si -1.921 3.310 10.957", "Si 0.004 4.420 11.744", "Si 0.009 4.414 14.101", "Si -9.614 5.524 14.886", "Si -9.610 5.518 17.244", "Si -5.777 5.540 7.843", "Si -3.852 6.652 8.603", "Si -3.846 6.644 10.957", "Si -1.921 1.087 11.744", "Si -1.916 1.080 14.101", "Si 0.010 2.190 14.887", "Si 0.014 2.184 17.244", "Si -0.002 2.207 7.843", "Si -9.626 3.318 8.603", "Si -9.620 3.310 10.957", "Si -7.695 4.420 11.744", "Si -7.690 4.414 14.101", "Si -5.765 5.524 14.886", "Si -5.760 5.518 17.243", "Si -1.927 5.540 7.843", "Si -0.002 6.652 8.603", "Si 0.004 6.644 10.958", "Si -9.620 1.087 11.744", "Si -9.615 1.081 14.101", "Si -7.690 2.191 14.887", "Si -7.685 2.184 17.244", "Si -7.702 2.207 7.843", "Si -5.777 3.318 8.603", "Si -5.771 3.310 10.957", "Si -3.845 4.420 11.744", "Si -3.841 4.414 14.100", "Si -1.915 5.524 14.886", "Si -1.910 5.518 17.243", "Si -9.626 5.540 7.843", "Si -7.702 6.652 8.603", "Si -7.696 6.644 10.958", "Si -5.770 1.087 11.744", "Si -5.765 1.081 14.101", "Si -3.840 2.191 14.887", "Si -3.835 2.184 17.244", "H -3.852 2.207 6.348", "H -5.777 5.540 6.348", "H -0.002 2.207 6.349", "H -1.927 5.540 6.349", "H -7.701 2.207 6.349", "H -9.626 5.540 6.349", "Si -7.684 6.628 18.029", "Si -7.679 6.622 20.386", "Si -5.754 1.066 21.170", "Si -5.749 1.061 23.527", "Si -3.823 2.169 24.317", "Si -3.818 2.165 26.674", "Si -1.888 3.269 27.459", "Si -1.879 3.260 29.816", "Si 0.045 4.369 30.616", "Si -11.493 4.358 32.978", "Si -9.590 5.492 33.810", "Si -9.609 3.294 18.030", "Si -9.604 3.288 20.387", "Si -7.679 4.398 21.174", "Si -7.675 4.393 23.532", "Si -5.749 5.507 24.313", "Si -5.744 5.504 26.669", "Si -3.816 6.609 27.460", "Si -3.810 6.604 29.817", "Si -1.887 1.041 30.619", "Si -1.881 1.027 32.982", "Si 0.045 2.132 33.775", "Si -3.835 6.628 18.029", "Si -3.830 6.622 20.386", "Si -1.905 1.063 21.172", "Si -1.901 1.057 23.529", "Si 0.025 2.164 24.312", "Si 0.030 2.155 26.668", "Si -9.597 3.266 27.452", "Si -9.597 3.254 29.806", "Si -7.687 4.364 30.599", "Si -7.697 4.357 32.958", "Si -5.753 5.507 33.571", "Si -5.759 3.295 18.030", "Si -5.754 3.290 20.387", "Si -3.828 4.399 21.175", "Si -3.823 4.394 23.533", "Si -1.897 5.502 24.321", "Si -1.890 5.496 26.680", "Si 0.034 6.605 27.475", "Si 0.042 6.598 29.840", "Si -9.580 1.043 30.630", "Si -9.568 1.038 33.000", "Si -7.631 2.143 33.802", "Si 0.015 6.628 18.029", "Si 0.019 6.621 20.386", "Si -9.604 1.063 21.171", "Si -9.599 1.056 23.527", "Si -7.675 2.166 24.313", "Si -7.671 2.159 26.670", "Si -5.748 3.280 27.443", "Si -5.748 3.282 29.794", "Si -3.809 4.369 30.577", "Si -3.803 4.360 32.925", "Si -1.881 5.451 33.729", "Si -1.910 3.294 18.030", "Si -1.905 3.288 20.388", "Si 0.021 4.398 21.174", "Si 0.026 4.391 23.532", "Si -9.599 5.502 24.320", "Si -9.594 5.495 26.679", "Si -7.670 6.606 27.467", "Si -7.665 6.599 29.828", "Si -5.735 1.068 30.574", "Si -5.722 1.083 32.920", "Si -3.800 2.158 33.776", "Si -9.596 5.484 36.198", "Si -7.607 -0.132 36.987", "Si -7.052 -0.620 39.307", "Si 0.031 2.083 36.135", "Si -9.562 3.212 36.840", "Si -9.654 3.247 39.146", "Si -5.777 5.549 35.866", "Si -3.845 6.543 36.727", "Si -4.109 6.005 38.972", "Si -7.600 2.116 36.198", "Si -5.690 3.408 36.763", "S -5.575 4.189 38.843", "Si -1.892 5.404 36.076", "Si -0.042 6.533 36.971", "Si -0.492 6.487 39.315", "Si -3.773 2.157 36.161", "Si -1.843 3.208 37.005", "Si -1.613 3.066 39.371", "Pt -2.328 5.264 40.380", "Pt -11.166 1.705 40.459", "Pt -11.298 4.461 40.280", "Pt -1.810 0.790 42.137", "Si -10.147 6.403 41.391", "Si -0.982 4.818 42.455", "Si -3.344 2.275 40.843", "Pt -2.404 3.123 43.579", "Pt -11.139 6.323 43.599", "Pt -10.464 2.169 44.839", "Pt -1.813 5.437 45.154", "Si -9.845 4.574 44.523", "Si -1.156 2.914 45.581", "Si -3.062 0.566 44.106", "Si -0.130 2.449 42.762", "Pt -8.522 4.797 40.700", "Pt -5.372 0.892 40.257", "Pt -4.536 3.989 42.005", "Pt -7.619 0.579 41.981", "Si -3.941 6.407 41.626", "Si -6.815 4.776 42.336", "Si -8.953 2.361 41.206", "Pt -8.240 3.182 43.389", "Pt -5.359 6.310 43.557", "Pt -4.741 2.079 44.913", "Pt -7.580 5.410 45.146", "Si -4.068 4.542 44.540", "Si -6.990 2.943 45.470", "Si -8.874 0.506 44.016", "Si -5.956 2.160 42.709", "Pt -2.481 1.155 46.588", "Pt -11.122 4.371 46.647", "Pt -10.478 0.158 48.033", "Pt -1.805 3.465 48.194", "Si -9.838 2.626 47.617", "Si -1.182 0.967 48.644", "Si -3.103 5.240 47.151", "Si -0.174 0.355 45.986", "Pt -2.484 5.855 49.642", "Pt -11.107 2.452 49.673", "Pt -10.496 4.819 51.169", "Pt -1.782 1.511 51.174", "Si -9.819 0.685 50.693", "Si -1.233 5.731 51.818", "Si -3.093 3.316 50.240", "Si -0.205 5.016 49.119", "Pt -2.461 3.920 52.719", "Pt -11.122 0.528 52.674", "Pt -10.461 2.881 54.221", "Pt -1.799 6.273 54.267", "Si -9.849 5.413 53.706", "Si -1.187 3.741 54.781", "Si -3.072 1.388 53.234", "Si -0.203 3.008 52.304", "Pt -8.267 1.189 46.521", "Pt -5.359 4.352 46.616", "Pt -4.718 0.120 48.049", "Pt -7.580 3.464 48.187", "Si -4.075 2.612 47.609", "Si -6.972 0.985 48.600", "Si -8.871 5.257 47.139", "Si -5.988 0.308 46.011", "Pt -8.256 5.868 49.617", "Pt -5.338 2.449 49.652", "Pt -4.725 4.809 51.184", "Pt -7.556 1.511 51.172", "Si -4.053 0.684 50.689", "Si -7.009 5.732 51.806", "Si -8.860 3.323 50.238", "Si -5.987 5.000 49.136", "Pt -8.235 3.920 52.719", "Pt -5.348 0.528 52.674", "Pt -4.686 2.881 54.221", "Pt -7.573 6.273 54.267", "Si -4.074 5.413 53.706", "Si -6.962 3.741 54.781", "Si -8.847 1.388 53.234", "Si -5.982 3.001 52.311"]}, "notes_on_the_results": {"warnings": ["At the interface r²SCAN puts S 0.32 eV lower as an interstitial, so the main values aren't those of its lowest site.", "On some of the other sites r²SCAN's Fermi level reaches a band edge, which limits their shifts."]}, "run_times": ["r²SCAN relaxation in our DFT code, 52 runs (210 to 211 atoms): 262 to 861 s each on 16 vCPUs (AMD EPYC, Intel Xeon).", "search of the dopant's sites with the learned potential PET-MAD (210 atoms): 891 s on 16 vCPUs (Intel Xeon).", "r²SCAN single point in our DFT code, 32 runs (2 to 211 atoms): 3 to 677 s each on 16 vCPUs (AMD EPYC).", "HSE06 single point in our DFT code, 6 runs (210 to 211 atoms): 329 to 422 s each on 32 vCPUs (AMD EPYC).", "HSE06 single point in our DFT code, 7 runs (2 to 211 atoms): 7 to 270 s each on 16 vCPUs (AMD EPYC).", "r²SCAN relaxation in our DFT code, 4 runs (420 atoms): 628 to 837 s each on 32 vCPUs (AMD EPYC).", "r²SCAN single point in our DFT code, 4 runs (420 atoms): 412 to 666 s each on 32 vCPUs (AMD EPYC).", "r²SCAN band edges of a bulk crystal in our DFT code, 2 runs (2 atoms): 5 s each on 16 vCPUs (AMD EPYC).", "HSE06 band edges of a bulk crystal in our DFT code (2 atoms): 7 s on 16 vCPUs (AMD EPYC)."]}